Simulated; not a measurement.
{"formula": "Rb2InBr3", "space_group": "C2/c", "property": "refractive index and optical absorption", "method": {"name": "r²SCAN+rVV10 by independent particles, moved to HSE06's gap, without excitons, local fields, phonons or spin–orbit coupling", "program": "dft", "known_error": "In our tests on 54 crystals with direct gaps over 1.2 eV, it missed the refractive index measured below the gap by 3% on average, while Abbe numbers were about a quarter too high, and absorption near the edge was often only half the measured."}, "notes": ["The onsets share the error of HSE06's gap. In our tests on 31 oxides and halides of Zn, Cd, Ga, In, Ge, Sn or Sb, HSE06's gap was nearly always narrower than the measured one, by 0.55 eV on average.", "Coordinates of k are in the reciprocal axes of the conventional cell.", "The remaining notes are on the crystal's structure and ground state.", "The gap of a halide in r²SCAN+rVV10 is typically 25 to 35% too narrow, by our tests."], "caution": "The crystal's structure or ground state is in some doubt; see the notes after the results.", "values": {"refractive_index_at_long_wavelengths": 1.85, "electronic_permittivity": 3.43, "refractive_index_at_589_nm": 1.93, "refractive_index_at_589_nm_by_polarisation": {"at 47° from a": 1.9, "at 29° from c": 1.9, "along b": 1.97}, "birefringence_at_long_wavelengths": 0.044, "birefringence_at_589_nm": 0.07, "abbe_number": 14, "onset_of_direct_absorption_at_1_per_μm_eV": 3.79, "onset_above_band_gap_eV": 0.1, "onset_of_direct_absorption_at_10_per_μm_eV": 3.89, "direct_absorption_at_589_nm_per_μm": 0, "efficiency_of_an_ideal_solar_cell_0.5_μm_thick_by_direct_absorption_percent": 0.3}, "structure": {"cell": {"a": 14.949, "b": 6.824, "c": 9.426, "beta": 108.25}, "sites": [["Rb", "8f", 0.1639, 0.0054, 0.0827], ["In", "4e", 0, 0.4599, 0.25], ["Br", "4e", 0, 0.8873, 0.25], ["Br", "8f", 0.1631, 0.4949, 0.5813]], "relaxed_in": "r²SCAN+rVV10", "starting_structure": "a calculated one from the Alexandria database"}, "ground_state": {"method": "r²SCAN+rVV10", "program": "dft", "energy_above_hull_meV_per_atom": 32, "magnetic_order": "none"}, "notes_on_the_results": {"notes": ["Every transition is moved up by 0.46 eV, which makes the least direct gap 3.74 eV, as in HSE06. The band gap in HSE06 is 3.70 eV, and without phonons nothing is absorbed between the two.", "The transition across r²SCAN+rVV10's least direct gap, at the zone-boundary point k = (0.5, 0.5, 0), is forbidden or nearly so: its Kane energy 2|p|²/m is under 0.01 eV. The first transition at that point whose mean Kane energy is 1 eV or more lies 0.16 eV higher.", "Some polarisation reaches 1 per μm at 3.77 eV, and at 3.92 eV all of them do, a spread of 0.15 eV. The first polarisation lies along b and the last at 7° from c, 90° apart.", "Up to 11 eV, the mean ε₂, smoothed by 0.1 eV, has peaks of 3.3 at 4.0 eV, 4.4 at 6.2 eV, 3.2 at 8.6 eV and 2.6 at 10.6 eV.", "The remaining notes are on the crystal's structure and ground state.", "The crystal's relaxation moved far from the starting structure."]}, "run_times": {"this_property": ["HSE06 single point with band energies (12 atoms, 15 k-points, bands at 4 k-points): 18 s on 16 vCPUs (Intel Xeon).", "r²SCAN+rVV10 single point with independent-particle optics (12 atoms, 36 k-points, 129 bands, k·p interpolation between the k-points): 2.2 min on 4 vCPUs (Intel Xeon).", "r²SCAN+rVV10 single point with independent-particle optics (12 atoms, 36 k-points, 1 k-point for the optics, 31 empty bands): 87 s on 4 vCPUs (Intel Xeon).", "Together these used 19 vCPU-minutes."]}}